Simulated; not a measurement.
{"material": "amorphous Ta₆₀La₂₄Al₁₆ oxide", "family": "optical oxide films and glasses", "design": {"base": "Ta", "second": "La", "second_percent": 24, "third": "Al", "third_percent": 16, "fourth": null, "fourth_percent": 0}, "nominal_atomic_percent": {"Al": 5.16, "La": 7.74, "O": 67.74, "Ta": 19.35}, "method": "One cell of this glass, which learned potentials quenched from the melt and DFT then relaxed. One cell's values scatter about the glass's. Springs kept the hot anions from pairing. So fast a quench leaves more disorder than a real glass has, and the composition may really crystallise or unmix. VASP then calculated the cells in r²SCAN+rVV10 at one k-point, without spin. A cell counts as relaxed if no force is over 0.15 eV/Å. A learned potential proposes how the ions follow a strain or a field, and directions in which it slides are pinned. That can leave one cell's modulus a fifth too high. The moduli are Voigt's averages, an upper bound. Neighbours are counted within 1.32 times the cation's usual distance to its three nearest anions, and their means are over the cations. The mean bond length averages each kind of bond's median. The formation energy is from the elements' crystals and molecules, whose runs had their own cutoff and k-meshes, with no correction. The electrons' responses are plain r²SCAN's. The spectrum is of independent electrons on a finer mesh, with the empty bands raised by HSE06's shift. Tauc's line is fitted where α is 30,000 to 200,000 per cm, and no gap is given where it ends well below the cells' lowest transitions. The index is at 633 nm, from ε∞ in a finite field, with that spectrum's dispersion.", "check_against_measurements": {"summary": "Against measurements on dense films and bulk glasses of oxides and oxynitrides, this method's mean error, and its root-mean-square error in a change, were: density 1% low and 5% (45 cases); Young's modulus 18% low and 21% (29 cases); index 1% high and 3% (34 cases); dielectric constant κ 3% low and 37% (76 cases); Tauc gap 13% low and 23% (31 cases, and 1 with no value). Over amorphous materials of all sorts, they were 1% high and 2% for 50 bond lengths, and 1% high and 13% for 53 coordination numbers. No formation energy or thermal conductivity was compared.", "properties": {"density": {"bar": "met", "least_change_taken_as_resolved": "12%"}, "Young's modulus": {"bar": "missed, with an error in a change of 21% (23% among films), against a bar of 11% and 64% for predicting no change", "least_change_taken_as_resolved": "26%"}, "refractive index": {"bar": "missed, with an error in a change of 4.1% among films, against a bar of 3.5% and 19% for predicting no change", "least_change_taken_as_resolved": "7%"}, "dielectric constant κ": {"bar": "missed, with an error in a change of 37% (45% among films), against a bar of 15% and 90% for predicting no change", "least_change_taken_as_resolved": "57%"}, "Tauc gap": {"bar": "missed, with an error in a change of 23%, against a bar of 9% and 39% for predicting no change", "least_change_taken_as_resolved": "26%"}, "mean bond length": {"bar": "missed, with an error in a change of 2.7% among films, against a bar of 2% and 22% for predicting no change", "least_change_taken_as_resolved": "4%"}, "mean coordination number": {"bar": "missed, with an error in a change of 13% (15% among films), against a bar of 10% and 69% for predicting no change", "least_change_taken_as_resolved": "17%"}}}, "atoms_in_the_cell": {"Al": 5, "La": 8, "O": 67, "Ta": 19}, "density_g_per_cm3": 7.223, "youngs_modulus_gpa": 115.655, "mean_coordination": 6.281, "mean_bond_length_angstrom": 2.142, "formation_energy_ev_per_atom": -3.283, "static_dielectric_constant": 20.198, "refractive_index": 2.071, "tauc_gap_ev": 4.802, "bulk_modulus_gpa": 110.17, "shear_modulus_gpa": 43.642, "electronic_dielectric_constant": 4.138, "hse06_gap_between_levels_at_gamma_ev": 4.841, "failures": [], "structure_from_the_learned_potential": {"cubic_cell_side_angstrom": 11.017, "positions_angstrom": {"Al": [[9.978, 5.172, 2.25], [6.131, 3.631, 6.722], [0.164, 8.246, 2.398], [3.891, 5.545, 7.372], [10.139, 4.172, 4.935]], "La": [[5.13, 0.228, 7.285], [6.805, 4.806, 0.787], [4.599, 0.702, 0.753], [8.989, 0.042, 1.457], [7.02, 5.916, 4.58], [1.375, 2.557, 2.289], [9.77, 10.253, 8.561], [3.208, 6.136, 2.608]], "O": [[6.111, 1.955, 2.961], [2.67, 0.582, 2.214], [7.724, 10.485, 7.474], [1.017, 8.848, 8.837], [2.73, 4.016, 3.906], [2.643, 2.405, 10.326], [6.835, 7.663, 1.335], [10.07, 5.0, 7.881], [6.001, 9.37, 6.033], [8.022, 8.027, 5.223], [2.538, 5.207, 6.194], [9.399, 8.451, 1.815], [8.524, 9.428, 10.432], [0.505, 9.588, 1.128], [3.979, 4.9, 9.092], [7.689, 6.402, 10.115], [8.278, 5.438, 2.489], [0.52, 4.152, 5.903], [7.778, 2.471, 0.478], [2.03, 4.718, 0.87], [0.129, 0.934, 7.385], [8.752, 1.209, 9.657], [9.801, 9.526, 6.251], [8.839, 7.32, 7.658], [1.08, 5.187, 9.423], [6.38, 3.449, 4.965], [3.783, 9.081, 7.36], [5.87, 0.583, 9.668], [10.968, 2.763, 9.364], [5.296, 7.723, 3.824], [5.422, 3.105, 10.575], [10.171, 4.549, 0.552], [6.638, 10.466, 1.172], [0.391, 7.049, 6.768], [2.955, 0.933, 7.843], [1.254, 9.896, 6.285], [0.21, 6.449, 1.988], [1.232, 1.845, 5.094], [3.891, 2.911, 1.81], [4.409, 3.895, 6.725], [2.534, 6.673, 7.993], [1.903, 7.49, 0.027], [0.813, 10.613, 3.827], [3.935, 2.099, 4.985], [4.376, 9.656, 2.199], [3.739, 10.064, 4.744], [3.278, 10.093, 10.66], [4.519, 5.46, 0.71], [7.121, 5.054, 7.135], [8.743, 1.724, 2.88], [9.253, 0.503, 5.073], [9.407, 5.787, 5.102], [10.556, 1.782, 0.888], [10.707, 8.058, 4.115], [1.876, 3.322, 7.694], [8.168, 3.907, 9.54], [0.844, 0.164, 9.887], [10.702, 3.995, 3.286], [8.836, 3.127, 5.342], [6.526, 2.35, 7.816], [5.01, 6.618, 6.431], [6.758, 0.681, 5.401], [10.188, 7.082, 10.555], [7.402, 9.876, 3.587], [2.701, 7.744, 5.434], [5.268, 4.923, 3.191], [2.033, 8.303, 2.764]], "Ta": [[0.741, 6.035, 0.008], [7.88, 10.027, 5.674], [4.547, 8.25, 5.556], [7.739, 1.958, 4.379], [8.401, 5.678, 8.386], [0.161, 0.295, 5.565], [3.712, 4.071, 10.685], [8.549, 7.835, 0.253], [6.18, 9.129, 2.391], [9.683, 2.872, 10.641], [1.571, 1.658, 8.81], [2.537, 3.271, 5.764], [2.601, 10.05, 3.294], [4.746, 3.102, 3.532], [6.998, 2.051, 9.659], [9.862, 7.584, 5.653], [1.59, 9.48, 10.584], [2.035, 8.402, 7.179], [0.972, 5.273, 7.488]]}}, "structure_relaxed_by_dft": {"cubic_cell_side_angstrom": 10.979, "positions_angstrom": {"Al": [[9.961, 5.148, 2.25], [6.134, 3.628, 6.666], [0.171, 8.216, 2.427], [3.896, 5.511, 7.334], [10.1, 4.146, 4.938]], "La": [[5.086, 0.236, 7.243], [6.758, 4.794, 0.781], [4.603, 0.721, 0.762], [9.001, 10.966, 1.523], [6.997, 5.923, 4.519], [1.371, 2.576, 2.222], [9.715, 10.193, 8.547], [3.208, 6.145, 2.586]], "O": [[6.06, 1.905, 2.944], [2.66, 0.635, 2.242], [7.693, 10.454, 7.471], [1.006, 8.791, 8.816], [2.77, 4.002, 3.878], [2.592, 2.392, 10.312], [6.778, 7.642, 1.331], [10.053, 4.999, 7.846], [5.976, 9.351, 6.014], [7.986, 8.01, 5.225], [2.541, 5.182, 6.16], [9.354, 8.386, 1.862], [8.52, 9.392, 10.445], [0.473, 9.553, 1.147], [3.975, 4.858, 9.037], [7.639, 6.393, 10.072], [8.265, 5.469, 2.432], [0.539, 4.131, 5.872], [7.747, 2.496, 0.457], [2.033, 4.699, 0.895], [0.111, 0.935, 7.369], [8.722, 1.209, 9.61], [9.78, 9.524, 6.209], [8.847, 7.328, 7.648], [1.105, 5.137, 9.418], [6.343, 3.448, 4.907], [3.77, 9.018, 7.341], [5.825, 0.584, 9.609], [10.917, 2.759, 9.312], [5.284, 7.722, 3.806], [5.404, 3.089, 10.499], [10.18, 4.506, 0.57], [6.637, 10.438, 1.157], [0.405, 7.019, 6.75], [2.93, 0.925, 7.809], [1.255, 9.862, 6.275], [0.232, 6.426, 2.007], [1.242, 1.818, 5.095], [3.908, 2.934, 1.744], [4.407, 3.859, 6.683], [2.535, 6.618, 7.971], [1.921, 7.459, 0.043], [0.763, 10.573, 3.798], [3.934, 2.064, 4.959], [4.349, 9.665, 2.219], [3.707, 10.05, 4.768], [3.257, 10.061, 10.657], [4.501, 5.468, 0.67], [7.112, 5.052, 7.076], [8.708, 1.759, 2.845], [9.185, 0.507, 5.028], [9.379, 5.767, 5.075], [10.514, 1.746, 0.885], [10.693, 8.041, 4.135], [1.876, 3.294, 7.668], [8.161, 3.92, 9.483], [0.812, 0.139, 9.858], [10.662, 3.964, 3.29], [8.778, 3.128, 5.341], [6.527, 2.346, 7.754], [5.011, 6.577, 6.377], [6.705, 0.695, 5.393], [10.14, 7.024, 10.54], [7.397, 9.869, 3.576], [2.679, 7.698, 5.394], [5.281, 4.93, 3.131], [2.038, 8.297, 2.755]], "Ta": [[0.743, 6.002, 0.026], [7.836, 10.001, 5.66], [4.516, 8.224, 5.548], [7.702, 1.945, 4.351], [8.373, 5.663, 8.358], [0.139, 0.273, 5.551], [3.688, 4.05, 10.647], [8.501, 7.782, 0.289], [6.151, 9.118, 2.391], [9.635, 2.843, 10.607], [1.529, 1.639, 8.786], [2.539, 3.235, 5.744], [2.589, 10.048, 3.301], [4.726, 3.106, 3.509], [6.961, 2.048, 9.597], [9.826, 7.551, 5.664], [1.58, 9.426, 10.57], [2.007, 8.348, 7.162], [0.994, 5.228, 7.476]]}}, "run_times": ["melt and quench on the learned potential PET-MAD-S 1.6 (with VASP's single points, to correct its pressure), 6 runs (99 to 100 atoms): 6,842 to 9,195 s each on 4 vCPUs (AMD EPYC).", "r²SCAN+rVV10 relaxation in VASP, 6 runs (99 to 100 atoms): 665 to 5,105 s each on 16 vCPUs (AMD EPYC).", "r²SCAN response to a field in VASP, 4 runs (99 to 100 atoms): 2,914 to 3,597 s each on 16 vCPUs (AMD EPYC).", "r²SCAN+rVV10 force constants in VASP, 4 runs (99 to 100 atoms): 870 to 1,198 s each on 16 vCPUs (AMD EPYC).", "r²SCAN+rVV10 elastic constants in VASP, 6 runs (99 to 100 atoms): 1,169 to 4,276 s each on 16 vCPUs (AMD EPYC, Intel Xeon).", "HSE06 levels in VASP, 4 runs (99 to 100 atoms): 320 to 437 s each on 16 vCPUs (AMD EPYC, Intel Xeon).", "r²SCAN optical spectrum in VASP, 4 runs (99 to 100 atoms): 879 to 1,413 s each on 16 vCPUs (AMD EPYC)."]}